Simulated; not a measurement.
{"formula": "HoCo3B2", "space_group": "P6/mmm", "property": "plasma frequency and Fermi velocity", "method": {"name": "r²SCAN", "program": "Our DFT code and BoltzTraP2 26.3.1", "known_error": "In our tests on 28 metals, its plasma frequencies missed the measured ones by 13% in the median and were mostly too high, most of all in the magnets Fe and FeSn, at 1.7 and 2.6 times the measured."}, "notes": ["BoltzTraP2 interpolated the bands from 288 irreducible k-points. The sums over the Fermi surface are at 300 K, without spin–orbit coupling. The plasma frequency is Drude's, unscreened. All electrons are taken to have one mean free path λ, which isn't calculated. Correlations that make electrons heavier are left out.", "These are the figures of the magnetic order that is given, and can change much with that order.", "The remaining notes are on the crystal's structure and ground state.", "Ho is calculated as trivalent, with its 4f electrons held in the core, so their moment and levels are left out. Its PAW file is pslibrary's, regenerated with an added f projector that was set by agreement with VASP.", "r²SCAN puts the magnetic metals Cr, Fe and Co too low in energy beside many of their compounds, so one that has been made can seem unstable, most of all where that element is among its competing phases.", "r²SCAN can give a metal moments that are too large, or that the real one lacks, and can choose the wrong order."], "values": {"plasma_frequency_eV": 3.03, "rms_fermi_velocity_1e5_m_per_s": 3.36, "resistivity_times_mean_free_path_1e-16_ohm_m2": 19.9, "lowest_plasma_frequency_eV": 1.96, "highest_plasma_frequency_eV": 4.46, "resistivity_times_mean_free_path_along_best_axis_1e-16_ohm_m2": 9.46, "resistivity_times_mean_free_path_along_worst_axis_1e-16_ohm_m2": 44.1}, "structure": {"cell": {"a": 5.008, "c": 2.935}, "sites": [["Ho", "1a", 0, 0, 0], ["Co", "3g", 0.5, 0, 0.5], ["B", "2c", "1/3", "2/3", 0]], "relaxed_in": "r²SCAN", "starting_structure": "a measured one from the Crystallography Open Database"}, "ground_state": {"method": "r²SCAN", "program": "our DFT code", "energy_above_hull_meV_per_atom": 15, "magnetic_order_without_4f_moments": "antiferromagnetic"}, "notes_on_the_results": {"notes": ["The plasma frequency is 1.96 eV in the ab plane and 4.46 along c, with a root mean square of 3.03. On their own k-mesh, these sums have 0.33 states per eV and atom at the Fermi level.", "The resistivity times λ is 44.1 × 10⁻¹⁶ Ω m² in the ab plane and 9.46 along c, with a harmonic mean of 19.9."]}, "run_times": {"this_property": ["Our DFT code, r²SCAN single point with band energies, 3 runs (12 atoms, 850 k-points, spin-polarised): from 28 s (bands at 112 k-points) to 47 s (bands at 320 k-points) on 16 vCPUs (AMD EPYC), summing to 1.8 min.", "BoltzTraP2, band interpolation and Boltzmann transport, 2 runs (12 atoms, 12 bands): 4 s (288 irreducible k-points) and 5 s (112 irreducible k-points) on 4 vCPUs (AMD EPYC).", "Together these used 29 vCPU-minutes."]}}